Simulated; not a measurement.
{"series": "Ions by the loss of OH from Si(OH)2X, in the gas", "what_changes": "the ligand X", "about": "These values are gathered from the members' own records, and the series may have further members that aren't given here. A pair of members is compared in the methods that have both. The methods disagree on it if two put it in opposite orders, each by more than any stated margin, and it's otherwise too close to tell if one is within that margin. Signs are counted likewise. A percentage is null where the mean size is within the margin. Agreement between methods doesn't show that they're right.", "quantities": [{"quantity": "the threshold at 0 K of dissociative attachment, with the electron on what is lost, in eV", "methods_and_checks": ["A threshold is the least energy that an electron has to bring for the parts at rest, with no barrier or resonance calculated, and a negative one means that the step gives out energy. Single points in PySCF, in a triple-zeta basis with diffuse functions (quadruple zeta for CCSD(T)), on ωB97X-D3(BJ) structures, with a shared spin–orbit shift and, unless the value is vertical, zero-point energy. A member may never have been made. Each ion has the lowest form that any start reached. Other isomers weren't searched for, and may lie lower. Thresholds of attachment aren't checked against measurements."], "members": [{"member": "e⁻ + SiH(OH)2 → SiH(OH) + OH⁻ (X = H)", "ωB97M-V": 2.09, "PBE0-D3(BJ)": 2.42, "r²SCAN-D4": 2.54, "B2GP-PLYP-D3(BJ)": 2.25, "CCSD(T)": 2.14}, {"member": "e⁻ + SiMe(OH)2 → SiMe(OH) + OH⁻ (X = Me)", "ωB97M-V": 2.06, "PBE0-D3(BJ)": 2.38, "r²SCAN-D4": 2.49, "B2GP-PLYP-D3(BJ)": 2.21, "CCSD(T)": 2.12}, {"member": "e⁻ + SiF(OH)2 → SiF(OH) + OH⁻ (X = F)", "ωB97M-V": 1.48, "PBE0-D3(BJ)": 1.85, "r²SCAN-D4": 1.99, "B2GP-PLYP-D3(BJ)": 1.67, "CCSD(T)": 1.61}, {"member": "e⁻ + SiCl(OH)2 → SiCl(OH) + OH⁻ (X = Cl)", "ωB97M-V": 1.55, "PBE0-D3(BJ)": 1.89, "r²SCAN-D4": 2.03, "B2GP-PLYP-D3(BJ)": 1.71, "CCSD(T)": 1.65}, {"member": "e⁻ + Si(OH)3 → Si(OH)2 + OH⁻ (X = OH, hydroxo)", "ωB97M-V": 1.51, "PBE0-D3(BJ)": 1.86, "r²SCAN-D4": 1.98, "B2GP-PLYP-D3(BJ)": 1.68, "CCSD(T)": 1.61}, {"member": "e⁻ + Si(OH)2(OMe) → Si(OH)(OMe) + OH⁻ (X = OMe, methoxo)", "ωB97M-V": 1.5, "PBE0-D3(BJ)": 1.84, "r²SCAN-D4": 1.96, "B2GP-PLYP-D3(BJ)": 1.66, "CCSD(T)": 1.59}, {"member": "e⁻ + Si(OH)2(OEt) → Si(OH)(OEt) + OH⁻ (X = OEt, ethoxo)", "ωB97M-V": 1.51, "PBE0-D3(BJ)": 1.85, "r²SCAN-D4": 1.96, "B2GP-PLYP-D3(BJ)": 1.66, "CCSD(T)": 1.6}], "agreement": {"margin": 0.05, "all methods": {"on_each_member's_sign": {"agree": 7, "disagree": 0}, "on_each_pair's_order": {"agree": 10, "disagree": 0, "too_close_to_tell": 11}}, "PBE0-D3(BJ) against ωB97M-V": {"on_each_member's_sign": {"agree": 7, "disagree": 0}, "on_each_pair's_order": {"agree": 10, "disagree": 0, "too_close_to_tell": 11}, "mean_difference": 0.341, "mean_absolute_difference_as_percent_of_the_mean_size": 20.4, "mean_absolute_difference_in_changes_between_members_as_percent_of_their_mean_size": 6.4}, "r²SCAN-D4 against ωB97M-V": {"on_each_member's_sign": {"agree": 7, "disagree": 0}, "on_each_pair's_order": {"agree": 10, "disagree": 0, "too_close_to_tell": 11}, "mean_difference": 0.464, "mean_absolute_difference_as_percent_of_the_mean_size": 27.8, "mean_absolute_difference_in_changes_between_members_as_percent_of_their_mean_size": 10.7}, "B2GP-PLYP-D3(BJ) against ωB97M-V": {"on_each_member's_sign": {"agree": 7, "disagree": 0}, "on_each_pair's_order": {"agree": 10, "disagree": 0, "too_close_to_tell": 11}, "mean_difference": 0.163, "mean_absolute_difference_as_percent_of_the_mean_size": 9.7, "mean_absolute_difference_in_changes_between_members_as_percent_of_their_mean_size": 5.4}, "CCSD(T) against ωB97M-V": {"on_each_member's_sign": {"agree": 7, "disagree": 0}, "on_each_pair's_order": {"agree": 10, "disagree": 0, "too_close_to_tell": 11}, "mean_difference": 0.0886, "mean_absolute_difference_as_percent_of_the_mean_size": 5.3, "mean_absolute_difference_in_changes_between_members_as_percent_of_their_mean_size": 11.0}}}, {"quantity": "the threshold at 0 K of dissociative ionisation, in eV", "methods_and_checks": ["A threshold is the least energy that an electron has to bring for the parts at rest, with no barrier or resonance calculated, and a negative one means that the step gives out energy. Single points in PySCF, in a triple-zeta basis with diffuse functions (quadruple zeta for CCSD(T)), on ωB97X-D3(BJ) structures, with a shared spin–orbit shift and, unless the value is vertical, zero-point energy. A member may never have been made. Each ion has the lowest form that any start reached. Other isomers weren't searched for, and may lie lower. The check that follows covers only the members that are marked as within it. On 16 measured thresholds of dissociative ionisation (of halomethanes, three hydrides and three carbonyls), ωB97M-V is off by a mean of 0.25 eV (2.1%), which passes the limit of 3% that was set beforehand, as do its trends."], "members": [{"member": "e⁻ + SiH(OH)2 → SiH(OH)⁺ + OH + 2 e⁻ (X = H)", "ωB97M-V": 12.51, "PBE0-D3(BJ)": 12.58, "r²SCAN-D4": 12.63, "B2GP-PLYP-D3(BJ)": 12.57, "CCSD(T)": 12.69}, {"member": "e⁻ + SiMe(OH)2 → SiMe(OH)⁺ + OH + 2 e⁻ (X = Me)", "ωB97M-V": 11.93, "PBE0-D3(BJ)": 11.97, "r²SCAN-D4": 12.01, "B2GP-PLYP-D3(BJ)": 12.01, "CCSD(T)": 12.14}, {"member": "e⁻ + SiF(OH)2 → SiF(OH)⁺ + OH + 2 e⁻ (X = F)", "ωB97M-V": 13.1, "PBE0-D3(BJ)": 13.17, "r²SCAN-D4": 13.18, "B2GP-PLYP-D3(BJ)": 13.18, "CCSD(T)": 13.29}, {"member": "e⁻ + SiCl(OH)2 → SiCl(OH)⁺ + OH + 2 e⁻ (X = Cl)", "ωB97M-V": 12.7, "PBE0-D3(BJ)": 12.74, "r²SCAN-D4": 12.77, "B2GP-PLYP-D3(BJ)": 12.76, "CCSD(T)": 12.87}, {"member": "e⁻ + Si(OH)3 → Si(OH)2⁺ + OH + 2 e⁻ (X = OH, hydroxo)", "ωB97M-V": 12.34, "PBE0-D3(BJ)": 12.38, "r²SCAN-D4": 12.39, "B2GP-PLYP-D3(BJ)": 12.4, "CCSD(T)": 12.53}, {"member": "e⁻ + Si(OH)2(OEt) → Si(OH)(OEt)⁺ + OH + 2 e⁻ (X = OEt, ethoxo)", "ωB97M-V": 11.91, "PBE0-D3(BJ)": 11.92, "r²SCAN-D4": 11.93, "B2GP-PLYP-D3(BJ)": 11.95, "CCSD(T)": 12.1}], "agreement": {"margin": 0.05, "all methods": {"on_each_member's_sign": {"agree": 6, "disagree": 0}, "on_each_pair's_order": {"agree": 14, "disagree": 0, "too_close_to_tell": 1}}, "PBE0-D3(BJ) against ωB97M-V": {"on_each_member's_sign": {"agree": 6, "disagree": 0}, "on_each_pair's_order": {"agree": 14, "disagree": 0, "too_close_to_tell": 1}, "mean_difference": 0.045, "mean_absolute_difference_as_percent_of_the_mean_size": 0.4, "mean_absolute_difference_in_changes_between_members_as_percent_of_their_mean_size": 4.6}, "r²SCAN-D4 against ωB97M-V": {"on_each_member's_sign": {"agree": 6, "disagree": 0}, "on_each_pair's_order": {"agree": 14, "disagree": 0, "too_close_to_tell": 1}, "mean_difference": 0.07, "mean_absolute_difference_as_percent_of_the_mean_size": 0.6, "mean_absolute_difference_in_changes_between_members_as_percent_of_their_mean_size": 7.1}, "B2GP-PLYP-D3(BJ) against ωB97M-V": {"on_each_member's_sign": {"agree": 6, "disagree": 0}, "on_each_pair's_order": {"agree": 14, "disagree": 0, "too_close_to_tell": 1}, "mean_difference": 0.0633, "mean_absolute_difference_as_percent_of_the_mean_size": 0.5, "mean_absolute_difference_in_changes_between_members_as_percent_of_their_mean_size": 3.1}, "CCSD(T) against ωB97M-V": {"on_each_member's_sign": {"agree": 6, "disagree": 0}, "on_each_pair's_order": {"agree": 14, "disagree": 0, "too_close_to_tell": 1}, "mean_difference": 0.188, "mean_absolute_difference_as_percent_of_the_mean_size": 1.5, "mean_absolute_difference_in_changes_between_members_as_percent_of_their_mean_size": 2.7}}}, {"quantity": "the threshold at 0 K of dissociative attachment, with the electron on what remains, in eV", "methods_and_checks": ["A threshold is the least energy that an electron has to bring for the parts at rest, with no barrier or resonance calculated, and a negative one means that the step gives out energy. Single points in PySCF, in a triple-zeta basis with diffuse functions (quadruple zeta for CCSD(T)), on ωB97X-D3(BJ) structures, with a shared spin–orbit shift and, unless the value is vertical, zero-point energy. A member may never have been made. Each ion has the lowest form that any start reached. Other isomers weren't searched for, and may lie lower. Thresholds of attachment aren't checked against measurements."], "members": [{"member": "e⁻ + SiH(OH)2 → SiH(OH)⁻ + OH (X = H)", "ωB97M-V": 3.58, "PBE0-D3(BJ)": 3.53, "r²SCAN-D4": 3.59, "B2GP-PLYP-D3(BJ)": 3.71, "CCSD(T)": 3.62}, {"member": "e⁻ + SiMe(OH)2 → SiMe(OH)⁻ + OH (X = Me)", "ωB97M-V": 3.84, "PBE0-D3(BJ)": 3.81, "r²SCAN-D4": 3.87, "B2GP-PLYP-D3(BJ)": 3.95, "CCSD(T)": 3.86}, {"member": "e⁻ + SiF(OH)2 → SiF(OH)⁻ + OH (X = F)", "ωB97M-V": 3.34, "PBE0-D3(BJ)": 3.35, "r²SCAN-D4": 3.47, "B2GP-PLYP-D3(BJ)": 3.5, "CCSD(T)": 3.47}, {"member": "e⁻ + SiCl(OH)2 → SiCl(OH)⁻ + OH (X = Cl)", "ωB97M-V": 2.93, "PBE0-D3(BJ)": 2.93, "r²SCAN-D4": 3.05, "B2GP-PLYP-D3(BJ)": 3.05, "CCSD(T)": 3.02}], "agreement": {"margin": 0.05, "all methods": {"on_each_member's_sign": {"agree": 4, "disagree": 0}, "on_each_pair's_order": {"agree": 6, "disagree": 0}}, "PBE0-D3(BJ) against ωB97M-V": {"on_each_member's_sign": {"agree": 4, "disagree": 0}, "on_each_pair's_order": {"agree": 6, "disagree": 0}, "mean_difference": -0.0175, "mean_absolute_difference_as_percent_of_the_mean_size": 0.7, "mean_absolute_difference_in_changes_between_members_as_percent_of_their_mean_size": 7.1}, "r²SCAN-D4 against ωB97M-V": {"on_each_member's_sign": {"agree": 4, "disagree": 0}, "on_each_pair's_order": {"agree": 6, "disagree": 0}, "mean_difference": 0.0725, "mean_absolute_difference_as_percent_of_the_mean_size": 2.1, "mean_absolute_difference_in_changes_between_members_as_percent_of_their_mean_size": 15.2}, "B2GP-PLYP-D3(BJ) against ωB97M-V": {"on_each_member's_sign": {"agree": 4, "disagree": 0}, "on_each_pair's_order": {"agree": 6, "disagree": 0}, "mean_difference": 0.13, "mean_absolute_difference_as_percent_of_the_mean_size": 3.8, "mean_absolute_difference_in_changes_between_members_as_percent_of_their_mean_size": 5.4}, "CCSD(T) against ωB97M-V": {"on_each_member's_sign": {"agree": 4, "disagree": 0}, "on_each_pair's_order": {"agree": 6, "disagree": 0}, "mean_difference": 0.07, "mean_absolute_difference_as_percent_of_the_mean_size": 2.0, "mean_absolute_difference_in_changes_between_members_as_percent_of_their_mean_size": 12.8}}}]}